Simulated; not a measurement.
{"material": "amorphous Al₄₂Si₂₇B₁₈P₁₃ oxide", "family": "silicate glasses and oxynitrides", "design": {"base": "Al", "second": "P", "second_percent": 13, "third": "Si", "third_percent": 27, "fourth": "B", "fourth_percent": 18, "nitrogen": 0}, "nominal_atomic_percent": {"Al": 15.19, "B": 6.51, "O": 63.83, "P": 4.7, "Si": 9.76}, "method": "One cell of this glass, which learned potentials quenched from the melt and DFT then relaxed. One cell's values scatter about the glass's. Springs kept the hot anions from pairing. So fast a quench leaves more disorder than a real glass has, and the composition may really crystallise or unmix. VASP then calculated the cells in r²SCAN+rVV10 at one k-point, without spin. A cell counts as relaxed if no force is over 0.15 eV/Å. A learned potential proposes how the ions follow a strain or a field, and directions in which it slides are pinned. That can leave one cell's modulus a fifth too high. The moduli are Voigt's averages, an upper bound. Neighbours are counted within 1.32 times the cation's usual distance to its three nearest anions, and their means are over the cations. The mean bond length averages each kind of bond's median. The formation energy is from the elements' crystals and molecules, whose runs had their own cutoff and k-meshes, with no correction. The electrons' responses are plain r²SCAN's. The spectrum is of independent electrons on a finer mesh, with the empty bands raised by HSE06's shift. Tauc's line is fitted where α is 30,000 to 200,000 per cm, and no gap is given where it ends well below the cells' lowest transitions. The index is at 633 nm, from ε∞ in a finite field, with that spectrum's dispersion.", "check_against_measurements": {"summary": "Against measurements on dense films and bulk glasses of oxides and oxynitrides, this method's mean error, and its root-mean-square error in a change, were: density 1% low and 5% (45 cases); Young's modulus 18% low and 21% (29 cases); index 1% high and 3% (34 cases); dielectric constant κ 3% low and 37% (76 cases); Tauc gap 13% low and 23% (31 cases, and 1 with no value). Over amorphous materials of all sorts, they were 1% high and 2% for 50 bond lengths, and 1% high and 13% for 53 coordination numbers. No formation energy or thermal conductivity was compared.", "properties": {"density": {"bar": "met", "least_change_taken_as_resolved": "12%"}, "Young's modulus": {"bar": "missed, with an error in a change of 21% (23% among films), against a bar of 11% and 64% for predicting no change", "least_change_taken_as_resolved": "26%"}, "refractive index": {"bar": "missed, with an error in a change of 4.1% among films, against a bar of 3.5% and 19% for predicting no change", "least_change_taken_as_resolved": "7%"}, "dielectric constant κ": {"bar": "missed, with an error in a change of 37% (45% among films), against a bar of 15% and 90% for predicting no change", "least_change_taken_as_resolved": "57%"}, "Tauc gap": {"bar": "missed, with an error in a change of 23%, against a bar of 9% and 39% for predicting no change", "least_change_taken_as_resolved": "26%"}, "mean bond length": {"bar": "missed, with an error in a change of 2.7% among films, against a bar of 2% and 22% for predicting no change", "least_change_taken_as_resolved": "4%"}, "mean coordination number": {"bar": "missed, with an error in a change of 13% (15% among films), against a bar of 10% and 69% for predicting no change", "least_change_taken_as_resolved": "17%"}}}, "atoms_in_the_cell": {"Al": 15, "B": 6, "O": 64, "P": 5, "Si": 10}, "density_g_per_cm3": 2.422, "youngs_modulus_gpa": 66.774, "mean_coordination": 3.889, "mean_bond_length_angstrom": 1.638, "formation_energy_ev_per_atom": -2.875, "static_dielectric_constant": 4.883, "refractive_index": 1.519, "tauc_gap_ev": 6.545, "bulk_modulus_gpa": 47.122, "shear_modulus_gpa": 26.418, "electronic_dielectric_constant": 2.281, "hse06_gap_between_levels_at_gamma_ev": 5.814, "failures": [], "structure_from_the_learned_potential": {"cubic_cell_side_angstrom": 10.99, "positions_angstrom": {"Al": [[3.621, 4.491, 6.23], [4.507, 4.87, 8.887], [0.618, 6.383, 8.925], [10.14, 4.153, 8.762], [5.393, 7.472, 7.737], [1.921, 3.859, 1.709], [1.724, 0.114, 2.508], [4.833, 10.758, 2.449], [7.997, 8.162, 6.736], [1.079, 9.297, 7.037], [3.672, 9.315, 0.609], [1.738, 3.348, 8.599], [6.928, 9.545, 0.295], [6.588, 2.187, 3.426], [8.467, 6.763, 9.171]], "B": [[5.44, 4.553, 4.197], [10.721, 3.328, 6.231], [4.534, 2.638, 1.724], [5.803, 4.622, 2.237], [10.283, 8.892, 9.304], [10.538, 0.329, 9.259]], "O": [[7.216, 7.834, 3.488], [3.278, 3.917, 7.994], [7.883, 1.433, 2.609], [6.734, 7.778, 0.352], [2.692, 3.154, 5.565], [5.465, 3.578, 1.362], [10.535, 0.428, 7.886], [6.557, 8.56, 5.722], [7.966, 5.81, 10.545], [0.179, 2.594, 5.224], [8.804, 9.588, 7.163], [1.906, 1.307, 3.721], [6.844, 10.097, 9.666], [6.655, 5.635, 1.674], [3.217, 10.357, 1.998], [8.09, 10.025, 1.504], [3.011, 9.689, 10.087], [6.058, 4.214, 9.169], [1.661, 8.108, 5.897], [6.641, 0.26, 7.29], [9.875, 5.905, 8.601], [0.191, 8.388, 8.345], [2.857, 5.931, 5.424], [4.801, 5.151, 3.135], [4.554, 0.333, 8.802], [9.056, 6.946, 6.18], [8.656, 3.471, 9.183], [9.816, 8.36, 3.746], [2.315, 10.299, 7.627], [1.959, 2.055, 9.817], [10.817, 10.096, 5.686], [5.189, 4.41, 5.466], [4.495, 8.839, 8.046], [5.35, 9.952, 0.97], [2.173, 5.479, 1.126], [7.717, 10.178, 4.138], [9.26, 8.18, 9.775], [6.568, 3.942, 3.505], [1.45, 3.886, 3.338], [10.617, 1.47, 10.048], [8.777, 1.041, 6.021], [8.741, 6.975, 1.615], [5.354, 9.611, 3.739], [6.378, 1.537, 4.987], [7.159, 2.828, 7.177], [1.163, 0.606, 0.866], [3.444, 7.6, 0.858], [10.483, 10.132, 9.867], [1.658, 7.014, 10.198], [0.642, 3.043, 0.744], [6.711, 1.701, 9.513], [0.174, 3.179, 7.55], [4.623, 5.992, 7.548], [5.114, 1.536, 2.507], [3.247, 2.703, 1.476], [1.117, 9.648, 3.297], [3.828, 5.703, 10.266], [0.377, 6.146, 5.09], [9.064, 5.844, 3.907], [9.756, 4.336, 6.086], [9.939, 10.947, 3.289], [7.148, 7.351, 8.069], [0.769, 4.583, 9.438], [1.388, 6.108, 7.373]], "P": [[7.471, 6.528, 0.786], [6.661, 9.068, 4.271], [1.612, 6.582, 5.94], [2.767, 6.441, 0.115], [0.911, 1.785, 10.932]], "Si": [[7.141, 3.102, 8.799], [9.626, 10.845, 6.667], [3.561, 10.041, 8.627], [9.787, 5.787, 5.367], [8.763, 7.264, 3.215], [10.713, 9.707, 3.993], [1.642, 2.728, 4.431], [6.175, 0.319, 8.855], [7.187, 1.453, 6.343], [8.418, 10.95, 2.756]]}}, "structure_relaxed_by_dft": {"cubic_cell_side_angstrom": 10.977, "positions_angstrom": {"Al": [[3.616, 4.488, 6.238], [4.501, 4.868, 8.874], [0.621, 6.384, 8.915], [10.137, 4.148, 8.764], [5.377, 7.454, 7.729], [1.922, 3.846, 1.714], [1.728, 0.11, 2.515], [4.834, 10.755, 2.432], [7.978, 8.171, 6.744], [1.073, 9.28, 7.017], [3.667, 9.312, 0.608], [1.734, 3.336, 8.588], [6.927, 9.527, 0.287], [6.597, 2.182, 3.406], [8.454, 6.743, 9.151]], "B": [[5.418, 4.546, 4.175], [10.688, 3.31, 6.227], [4.533, 2.638, 1.69], [5.797, 4.628, 2.219], [10.279, 8.871, 9.295], [10.512, 0.33, 9.269]], "O": [[7.213, 7.835, 3.494], [3.281, 3.9, 8.003], [7.901, 1.441, 2.594], [6.726, 7.768, 0.347], [2.665, 3.149, 5.599], [5.44, 3.6, 1.327], [10.499, 0.453, 7.898], [6.563, 8.595, 5.72], [7.968, 5.804, 10.537], [0.164, 2.578, 5.217], [8.809, 9.583, 7.162], [1.915, 1.297, 3.732], [6.845, 10.077, 9.642], [6.654, 5.641, 1.669], [3.219, 10.355, 1.988], [8.092, 10.004, 1.496], [2.999, 9.682, 10.074], [6.053, 4.219, 9.157], [1.632, 8.077, 5.887], [6.635, 0.265, 7.274], [9.871, 5.893, 8.584], [0.205, 8.362, 8.334], [2.827, 5.901, 5.406], [4.786, 5.16, 3.117], [4.548, 0.331, 8.787], [9.009, 6.934, 6.183], [8.652, 3.465, 9.181], [9.814, 8.349, 3.759], [2.303, 10.295, 7.605], [1.925, 2.038, 9.809], [10.818, 10.095, 5.688], [5.164, 4.376, 5.442], [4.467, 8.814, 8.032], [5.347, 9.939, 0.955], [2.206, 5.447, 1.105], [7.743, 10.17, 4.127], [9.245, 8.161, 9.752], [6.55, 3.936, 3.474], [1.463, 3.877, 3.347], [10.576, 1.465, 10.079], [8.77, 1.052, 6.003], [8.735, 6.979, 1.611], [5.38, 9.63, 3.719], [6.375, 1.539, 4.966], [7.15, 2.831, 7.169], [1.159, 0.611, 0.881], [3.43, 7.598, 0.86], [10.484, 10.112, 9.861], [1.64, 7.001, 10.206], [0.632, 3.038, 0.762], [6.702, 1.699, 9.499], [0.173, 3.18, 7.543], [4.617, 5.967, 7.507], [5.128, 1.544, 2.479], [3.238, 2.689, 1.46], [1.142, 9.624, 3.306], [3.834, 5.743, 10.228], [0.35, 6.112, 5.125], [9.042, 5.831, 3.903], [9.711, 4.309, 6.085], [9.957, 10.935, 3.28], [7.124, 7.345, 8.071], [0.777, 4.573, 9.435], [1.413, 6.091, 7.381]], "P": [[7.471, 6.527, 0.784], [6.671, 9.078, 4.266], [1.597, 6.555, 5.942], [2.768, 6.44, 0.113], [0.892, 1.783, 10.937]], "Si": [[7.137, 3.103, 8.793], [9.618, 10.848, 6.662], [3.545, 10.032, 8.61], [9.738, 5.766, 5.377], [8.76, 7.258, 3.214], [10.72, 9.692, 3.996], [1.637, 2.717, 4.444], [6.171, 0.315, 8.839], [7.18, 1.458, 6.327], [8.437, 10.942, 2.737]]}}, "run_times": ["melt and quench on the learned potential PET-MAD-S 1.6 (with VASP's single points, to correct its pressure), 6 runs (97 to 100 atoms): 5,549 to 6,974 s each on 4 vCPUs (AMD EPYC).", "r²SCAN+rVV10 relaxation in VASP, 6 runs (97 to 100 atoms): 291 to 485 s each on 16 vCPUs (AMD EPYC, Intel Xeon).", "r²SCAN response to a field in VASP, 4 runs (97 to 100 atoms): 605 to 1,773 s each on 16 vCPUs (AMD EPYC, Intel Xeon).", "r²SCAN response to a field in VASP (again, by damped steps, as the Born charges had missed their sum rule), 2 runs (99 to 100 atoms): 1,755 to 1,814 s each on 16 vCPUs (AMD EPYC).", "r²SCAN+rVV10 force constants in VASP, 4 runs (97 to 100 atoms): 404 to 825 s each on 16 vCPUs (AMD EPYC).", "r²SCAN+rVV10 elastic constants in VASP, 6 runs (97 to 100 atoms): 605 to 987 s each on 16 vCPUs (AMD EPYC, Intel Xeon).", "HSE06 levels in VASP, 4 runs (97 to 100 atoms): 120 to 152 s each on 16 vCPUs (AMD EPYC, Intel Xeon).", "r²SCAN optical spectrum in VASP, 4 runs (97 to 100 atoms): 331 to 544 s each on 16 vCPUs (AMD EPYC, Intel Xeon)."]}